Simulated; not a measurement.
{"material": "amorphous Si₅₅N₂₄C₂₁ at 2.261 g/cm³", "family": "covalent amorphous films", "design": {"base": "Si", "second": "N", "second_percent": 24, "third": "C", "third_percent": 21, "fourth": null, "fourth_percent": 0, "packing": 84}, "method": "VASP, version 6.6.1. Learned potentials (NEP89, and with Si also a NEP fitted to PBEsol) cool six melts of 100 to 155 atoms at the design's density, with springs that keep H₂, N₂ and O₂ from forming, and with Si also keep O from bonding to C or H. Each melt is cooled at four rates, and PET-MAD anneals the lowest in energy of those with no crystallites or stacked layers, so a design can end amorphous only because it was cooled faster. r²SCAN+rVV10 (PAW, one k-point) relaxes each glass's atoms at 0 K, and gives its stresses under strains of 1.5%, in which the potential proposes how the ions follow. Directions in which it slides are pinned, which can raise a modulus and lower κ, and a cell over 1.6 times as stiff as the median is left out. On four cells, r²SCAN gives the spectrum of independent electrons, whose empty bands are raised by HSE06's shift, and a finite field gives ε∞ and the Born charges, for κ. Where those miss their sum rule by over 0.015 e an atom the field is run again, and one that stays over 0.1 is left out. The index is from that ε∞, with the spectrum's dispersion. A cell has no ε∞ where its r²SCAN gap at the field's one k-point is under 0.25 eV, or where ε∞ differs by over 1.4 times between axes, is over 20, or lies far above its own spectrum's sum. Each cell's numbers of atoms are rounded so that it has an even number of electrons. The random starts are fixed, so a design always gives the same cells, and designs a point or two apart often share some.", "check_against_measurements": {"summary": "Against measurements on deposited films, at their measured densities, this method's mean error, and its root-mean-square error in a change, were: Young's modulus 15% high and 31% (9 cases, and 4 with no value); index 31% high and 76% (10 cases, and 7 with no value); dielectric constant κ 4% low and 23% (13 cases, and 1 with no value). Over amorphous materials of all sorts, they were 1% high and 2% for 50 bond lengths, and 1% high and 13% for 53 coordination numbers. The index did no better than predicting no change. No formation energy or thermal conductivity was compared.", "properties": {"Young's modulus": {"bar": "missed, with an error in a change of 31%, against a bar of 22% and 143% for predicting no change", "least_change_taken_as_resolved": "37%"}, "dielectric constant κ": {"bar": "missed, with an error in a change of 23%, against a bar of 15% and 40% for predicting no change", "least_change_taken_as_resolved": "27%"}, "mean bond length": {"bar": "missed, with an error in a change of 2.7% among films, against a bar of 2% and 22% for predicting no change", "least_change_taken_as_resolved": "4%"}, "mean coordination number": {"bar": "missed, with an error in a change of 13% (15% among films), against a bar of 10% and 69% for predicting no change", "least_change_taken_as_resolved": "17%"}}, "failed": {"refractive index": "an error in a change of 76%, against a bar of 3.5% and 18% for predicting no change"}}, "no_result": "Too few cells gave a relaxed glass. At this density 4 of the 6 melts ended with a large hole, or with no network that runs through the cell in all three directions, and are left out. Cell 1 gave no response to a field. Its ε∞ was very uneven or far too large, as a level in the gap can make it, and is left out.", "run_times": ["melt and quenches on learned NEPs in LAMMPS, and an anneal on PET-MAD-S 1.6, 6 runs (100 atoms): 4,616 to 5,803 s each on 4 vCPUs (AMD EPYC).", "r²SCAN+rVV10 relaxation in VASP, 2 runs (100 atoms): 709 to 900 s each on 16 vCPUs (AMD EPYC, Intel Xeon).", "r²SCAN response to a field in VASP, 2 runs (100 atoms): 1,183 to 2,863 s each on 16 vCPUs (AMD EPYC, Intel Xeon).", "r²SCAN response to a field in VASP (again, by damped steps, as the Born charges had missed their sum rule), 2 runs (100 atoms): 5,469 to 5,883 s each on 16 vCPUs (AMD EPYC).", "r²SCAN+rVV10 force constants in VASP, 2 runs (100 atoms): 527 to 975 s each on 16 vCPUs (AMD EPYC, Intel Xeon).", "r²SCAN+rVV10 elastic constants in VASP, 2 runs (100 atoms): 2,213 to 2,431 s each on 16 vCPUs (AMD EPYC).", "HSE06 levels in VASP, 2 runs (100 atoms): 102 to 139 s each on 16 vCPUs (AMD EPYC, Intel Xeon).", "r²SCAN optical spectrum in VASP, 2 runs (100 atoms): 323 to 520 s each on 16 vCPUs (Intel Xeon)."]}